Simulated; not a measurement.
{"formula": "Zn2SnO4", "space_group": "P4_122", "property": "elastic stiffness", "method": {"name": "r²SCAN, from the stresses under strains of about 1% with the atoms relaxed, at 0 K", "program": "dft", "known_error": "In our tests of r²SCAN on semiconductors and insulators without moments, the bulk modulus was typically 6% from the measured one (167 crystals), and the shear modulus 4%, mostly too high (57)."}, "notes": ["The constants are the independent ones, in Voigt's notation, with x along a and y in the plane of a and b.", "The first three moduli are a polycrystal's, as Hill's means of Reuss's and Voigt's bounds, and they give the sound speeds and the Debye temperature. The hydrostatic bulk modulus is a single crystal's, in the limit of zero pressure. The minimum conductivity is Cahill's estimate of what vibrations alone would carry in the same solid fully disordered, at high temperature, and isn't the crystal's.", "An elastically stable crystal can still have unstable vibrations.", "The values leave out spin–orbit coupling.", "The remaining notes are on the crystal's structure and ground state.", "The gap of an oxide of Zn, Cd, In or tetravalent Sn in r²SCAN is often half the real one."], "values": {"bulk_modulus_GPa": 164, "shear_modulus_GPa": 64.8, "young_modulus_GPa": 172, "poisson_ratio": 0.33, "elastically_stable": true, "elastic_constants_GPa": {"C11": 264, "C12": 97.2, "C13": 134, "C33": 222, "C44": 83.4, "C66": 44.0}, "density_g_per_cm3": 6.42, "hydrostatic_bulk_modulus_GPa": 164, "bulk_modulus_bounds_GPa": [164, 164], "shear_modulus_bounds_GPa": [61.8, 67.9], "universal_anisotropy_index": 0.49, "bulk_over_shear_modulus": 2.54, "young_moduli_along_x_y_z_GPa": [182, 182, 123], "linear_compressibilities_along_x_y_z_per_TPa": [1.98, 1.98, 2.12], "longitudinal_sound_speed_km_per_s": 6.25, "transverse_sound_speed_km_per_s": 3.18, "mean_sound_speed_km_per_s": 3.56, "debye_temperature_K": 469, "minimum_lattice_thermal_conductivity_W_per_m_K": 1.4}, "measured": ["Measured on Zn2SnO4 (inverse cubic spinel, Fd-3m): bulk modulus 150 GPa (300 K, high-pressure synchrotron powder XRD).", "Measured on Zn2SnO4 (spinel, Fd-3m): density 6.393 g/cm³ (X-ray density)."], "structure": {"cell": {"a": 6.133, "c": 8.616}, "sites": [["Zn", "4a", 0, 0.2248, 0], ["Zn", "4c", 0.2539, 0.2539, 0.375], ["Sn", "4b", 0.5, 0.2339, 0], ["O", "8d", 0.0103, 0.2553, 0.756], ["O", "8d", 0.2574, 0.4775, 0.9901]], "relaxed_in": "r²SCAN", "starting_structure": "a calculated one from the Alexandria database"}, "ground_state": {"method": "r²SCAN", "program": "dft", "energy_above_hull_meV_per_atom": 8, "magnetic_order": "none"}, "run_times": {"this_property": ["r²SCAN relaxation in a fixed cell for the elastic constants, 5 runs (28 atoms, 64 k-points): from 42 s (3 steps) to 2.2 min (6 steps) on 16 vCPUs, summing to 6.3 min."]}}